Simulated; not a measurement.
{"formula": "Ni3Pd2", "space_group": "R-3m", "property": "surface energy and work function", "of": {"face": "(1 0 -1 1)", "termination": "Ni, with Pd at 0.43 Å, Ni at 0.90 Å and Pd at 1.37 Å beneath it as cut"}, "method": {"name": "r²SCAN on a slab", "program": "dft", "known_error": "In our r²SCAN tests on four faces of Fe and Ni, work functions were 0.25 to 1.0 eV too low, and Fe's mean surface energy matched measurement; other magnets' are untested."}, "notes": ["The slab was started in the crystal's magnetic order, and no other was tried at the face.", "The surface stress is rough: in our test on one face of a metal, it went from 0.8 to 1.9 N/m with the mesh and the thickness.", "The moments are sizes, for each element's outermost atoms, however deep those lie. Each is within a sphere whose radius is about 0.4 of its atom's shortest bond, so a change in that bond at the face changes the value by that alone.", "The cut breaks 28.9 Ni–Ni (2.46 to 2.64 Å), 18.0 Pd–Pd (2.64 to 2.84 Å) and 14.4 Ni–Pd (2.60 Å) bonds per nm², for the two new faces together.", "The slab is bare and stoichiometric. A learned potential (PET-OMat) chose its cut and starting positions, from which r²SCAN relaxed it. A reconstruction may have been missed, and no other thickness was tried.", "The remaining notes are on the crystal's structure and ground state.", "r²SCAN can give a metal moments that are too large, or that the real one lacks, and can choose the wrong order."], "caution": "The crystal's structure or ground state is in some doubt; see the notes after the results.", "structure": {"cell": {"a": 2.64, "c": 31.405}, "sites": [["Ni", "3a", 0, 0, 0], ["Ni", "6c", 0, 0, 0.3949], ["Pd", "6c", 0, 0, 0.2048]], "relaxed_in": "r²SCAN", "starting_structure": "a calculated one from the Alexandria database", "slab": {"atoms": 50, "thickness_A": 11.4, "surface_cell": {"a": 2.64, "b": 20.99, "gamma": 90.0}}}, "values": {"surface_energy_J_per_m2": 1.83, "work_function_eV": 4.67, "tensile_surface_stress_averaged_over_directions_N_per_m": 1.4, "outer_atoms_move_out_from_slab_middle_A": {"Ni": -0.48}, "moment_within_spheres_of_topmost_atoms_μB": {"Ni": 0.94}, "their_moment_within_spheres_in_the_crystal_μB": {"Ni": 1.01}}, "ground_state": {"method": "r²SCAN", "program": "dft", "energy_above_hull_meV_per_atom": 77, "magnetic_order": "antiferromagnetic", "kind_of_order_is_decided_in_this_method": false}, "notes_on_the_results": {"notes": ["Another cut of this face gives 1.78 J/m².", "The remaining notes are on the crystal's structure and ground state.", "The magnetic order is undecided, since the lowest states are too close to rank with confidence."]}, "run_times": {"this_property": ["The learned potential PET-OMat, first guess at the structure, which DFT may not use (10 atoms): 8 s on 4 vCPUs (Intel Xeon).", "The learned potential PET-OMat, screening and relaxations of candidate slabs, 3 runs (at most 96 atoms): from 51 s (1 face) to 2.8 min (14 faces) on 16 vCPUs (AMD EPYC), summing to 4.5 min.", "r²SCAN relaxation in a fixed cell, 5 runs (spin-polarised, cell with vacuum): from 22 s (10 atoms, 196 k-points, 4 steps) to 34 min (50 atoms, 28 k-points, 11 steps) on 16 vCPUs (Intel Xeon), summing to 75 min.", "r²SCAN single point, 8 runs (spin-polarised): from 34 s (10 atoms, 441 k-points, cell with vacuum) to 11 min (50 atoms, 63 k-points, cell with vacuum) on 16 vCPUs (Intel Xeon), summing to 41 min.", "Together these used 32 vCPU-hours.", "These runs were for 5 cuts of its faces together."]}}